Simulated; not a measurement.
{"formula": "FeInGaF6", "space_group": "C2", "property": "Bader charges", "method": {"name": "r²SCAN+U (U = 2.5 eV on Fe), with Bader's analysis of the density", "program": "our DFT code", "known_error": "In our tests on over 100 crystals, our DFT code's and VASP's mean charges of an element differed by 0.01 e in the median, and by about 0.3 e at most, in perchlorates, where our DFT code's match a calculation with all the electrons."}, "notes": ["A Bader charge is not an oxidation state: in a salt it's usually smaller, and in an alloy it also counts how the atoms share the space.", "Our own script averages the atoms' charges, and gives any maximum of the density on a bond between two like atoms of a non-metal or metalloid to those atoms.", "The remaining notes are on the crystal's structure and ground state.", "The crystal's structure is within 0.1 Å of space group P312.", "In our tests on five chlorides and bromides, the gap in r²SCAN with a U was up to 1.5 eV too narrow. We have tested no fluoride, whose gap may be several eV too narrow.", "r²SCAN+U can choose the wrong magnetic order, or give one to a crystal that really has none.", "With a U, an order of the d orbitals can distort a crystal far more than it really does."], "caution": "The crystal's structure or ground state is in some doubt; see the notes after the results.", "values": {"mean_charges_e": {"Fe": 1.6, "In": 0.99, "Ga": 2.18, "F": -0.8}, "mean_basin_volumes_Å3": {"Fe": 10.2, "In": 30.9, "Ga": 6.5, "F": 15.7}}, "structure": {"cell": {"a": 5.357, "b": 9.316, "c": 5.87, "beta": 90.08}, "sites": [["Fe", "2a", 0, 0, 0], ["In", "2b", 0, 0.6645, 0.5], ["Ga", "2a", 0, 0.3333, 0], ["F", "4c", 0.121, 0.1781, 0.8196], ["F", "4c", 0.1656, 0.47, 0.8154], ["F", "4c", 0.2027, 0.8473, 0.8228]], "relaxed_in": "r²SCAN+U (U = 2.5 eV on Fe)", "starting_structure": "a calculated one from the Alexandria database"}, "ground_state": {"method": "r²SCAN+U", "program": "our DFT code", "energy_above_hull_meV_per_atom": 37, "magnetic_order": "ferromagnetic", "kind_of_order_is_decided_in_this_method": false}, "notes_on_the_results": {"notes": ["The basins leave out 3% of the cell, where the density is under 0.001 electrons per bohr³.", "The remaining notes are on the crystal's structure and ground state.", "The crystal's relaxation began in space group P312 with 9 atoms in the primitive cell, and didn't keep that symmetry.", "The magnetic order is undecided, since the lowest states are too close to rank with confidence.", "The gap depends on the order: in r²SCAN+U and on the same k-points, another state, with opposed spins and no net moment, has a gap that is 0.06 eV wider."]}, "run_times": {"this_property": ["Our DFT code, r²SCAN+U single point with Bader charges (9 atoms, 288 k-points, spin-polarised): 34 s on 16 vCPUs (AMD EPYC)."]}}